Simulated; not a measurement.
{"formula": "C15H17NO2", "space_group": "P-1", "property": "electric field gradients and quadrupole couplings", "method": {"name": "r²SCAN+rVV10", "program": "dft", "known_error": "In our tests on 74 crystals, 83 quadrupole couplings of various elements lay typically 10% from the measured ones, and within 25% four times in five, though small ones can be far off."}, "notes": ["The gradients are for atoms at rest. Vzz is the tensor's principal value of largest size. A coupling is the size of eQVzz/h, for the isotope's tabulated quadrupole moment Q (Stone, IAEA, INDC(NDS)-0833, 2021). A site's number counts its element's sites in the structure's order.", "Our tests had no ²H, and no ¹⁴N in a molecule. Where water or a CH₃, NH₃ or NH₄ group turns, a measured coupling is an average, and can be far smaller.", "The remaining notes are on the crystal's structure and ground state.", "In a crystal of molecules, the gap in r²SCAN+rVV10 was typically 35 to 45% narrower than by G₀W₀ in our tests."], "caution": "Some of these results are doubtful; see the notes after them.", "structure": {"cell": {"a": 7.172, "b": 7.13, "c": 13.165, "alpha": 92.18, "beta": 90.79, "gamma": 117.46}, "sites": [["C", "2i", 0.0529, 0.2329, 0.4127], ["C", "2i", 0.0999, 0.4875, 0.639], ["C", "2i", 0.1634, 0.83, 0.5723], ["C", "2i", 0.1808, 0.4254, 0.3757], ["C", "2i", 0.1841, 0.3394, 0.6674], ["C", "2i", 0.2161, 0.8776, 0.8816], ["C", "2i", 0.2207, 0.9982, 0.0648], ["C", "2i", 0.2244, 0.8501, 0.9935], ["C", "2i", 0.2295, 0.9718, 0.1687], ["C", "2i", 0.2331, 0.6795, 0.6007], ["C", "2i", 0.2386, 0.6753, 0.0296], ["C", "2i", 0.2418, 0.7959, 0.2039], ["C", "2i", 0.2463, 0.6478, 0.133], ["C", "2i", 0.2596, 0.7718, 0.316], ["C", "2i", 0.301, 0.4009, 0.7712], ["H", "2i", 0.0603, 0.1765, 0.6668], ["H", "2i", 0.1382, 0.9732, 0.8644], ["H", "2i", 0.1216, 0.134, 0.4373], ["H", "2i", 0.1925, 0.382, 0.8319], ["H", "2i", 0.2094, 0.1352, 0.0384], ["H", "2i", 0.1339, 0.725, 0.8394], ["H", "2i", 0.2257, 0.0882, 0.2233], ["H", "2i", 0.2402, 0.8934, 0.36], ["H", "2i", 0.2419, 0.5583, 0.9756], ["H", "2i", 0.2553, 0.5094, 0.159], ["H", "2i", 0.2907, 0.3421, 0.6084], ["H", "2i", 0.3476, 0.4794, 0.3681], ["H", "2i", 0.375, -0.0431, 0.8528], ["H", "2i", 0.3739, 0.2994, 0.7859], ["H", "2i", 0.4156, 0.7921, 0.3378], ["H", "2i", 0.4234, 0.5654, 0.7745], ["H", "2i", 0.503, 0.8479, 0.5443], ["O", "2i", 0.2901, 0.0028, 0.5351], ["O", "2i", 0.4352, 0.7247, 0.5871], ["N", "2i", 0.1084, 0.563, 0.3501]], "relaxed_in": "r²SCAN+rVV10", "starting_structure": "a measured one from the Crystallography Open Database"}, "values": {"sites": {"C1": {"Vzz_1e21_V_per_m2": 1.99, "asymmetry": 0.2}, "C2": {"Vzz_1e21_V_per_m2": -2.34, "asymmetry": 0.15}, "C3": {"Vzz_1e21_V_per_m2": 3.2, "asymmetry": 0.59}, "C4": {"Vzz_1e21_V_per_m2": -2.98, "asymmetry": 0.28}, "C5": {"Vzz_1e21_V_per_m2": -1.19, "asymmetry": 0.95}, "C6": {"Vzz_1e21_V_per_m2": 0.78, "asymmetry": 0.09}, "C7": {"Vzz_1e21_V_per_m2": 2.65, "asymmetry": 0.23}, "C8": {"Vzz_1e21_V_per_m2": 3.1, "asymmetry": 0.25}, "C9": {"Vzz_1e21_V_per_m2": 2.73, "asymmetry": 0.21}, "C10": {"Vzz_1e21_V_per_m2": -2.8, "asymmetry": 0.41}, "C11": {"Vzz_1e21_V_per_m2": 2.78, "asymmetry": 0.17}, "C12": {"Vzz_1e21_V_per_m2": 2.28, "asymmetry": 0.56}, "C13": {"Vzz_1e21_V_per_m2": 2.73, "asymmetry": 0.23}, "C14": {"Vzz_1e21_V_per_m2": 3.62, "asymmetry": 0.35}, "C15": {"Vzz_1e21_V_per_m2": 0.84, "asymmetry": 0.01}, "H1": {"Vzz_1e21_V_per_m2": 2.81, "asymmetry": 0.05, "isotope": "2H", "quadrupole_coupling_size_MHz": 0.194, "highest_NQR_line_MHz": 0.148}, "H2": {"Vzz_1e21_V_per_m2": 2.8, "asymmetry": 0.03, "isotope": "2H", "quadrupole_coupling_size_MHz": 0.194, "highest_NQR_line_MHz": 0.147}, "H3": {"Vzz_1e21_V_per_m2": 2.73, "asymmetry": 0.08, "isotope": "2H", "quadrupole_coupling_size_MHz": 0.189, "highest_NQR_line_MHz": 0.145}, "H4": {"Vzz_1e21_V_per_m2": 2.8, "asymmetry": 0.03, "isotope": "2H", "quadrupole_coupling_size_MHz": 0.194, "highest_NQR_line_MHz": 0.147}, "H5": {"Vzz_1e21_V_per_m2": 2.87, "asymmetry": 0.07, "isotope": "2H", "quadrupole_coupling_size_MHz": 0.198, "highest_NQR_line_MHz": 0.152}, "H6": {"Vzz_1e21_V_per_m2": 2.8, "asymmetry": 0.03, "isotope": "2H", "quadrupole_coupling_size_MHz": 0.194, "highest_NQR_line_MHz": 0.147}, "H7": {"Vzz_1e21_V_per_m2": 2.83, "asymmetry": 0.07, "isotope": "2H", "quadrupole_coupling_size_MHz": 0.195, "highest_NQR_line_MHz": 0.15}, "H8": {"Vzz_1e21_V_per_m2": 2.69, "asymmetry": 0.06, "isotope": "2H", "quadrupole_coupling_size_MHz": 0.186, "highest_NQR_line_MHz": 0.142}, "H9": {"Vzz_1e21_V_per_m2": 2.9, "asymmetry": 0.07, "isotope": "2H", "quadrupole_coupling_size_MHz": 0.2, "highest_NQR_line_MHz": 0.154}, "H10": {"Vzz_1e21_V_per_m2": 2.87, "asymmetry": 0.07, "isotope": "2H", "quadrupole_coupling_size_MHz": 0.198, "highest_NQR_line_MHz": 0.152}, "H11": {"Vzz_1e21_V_per_m2": 2.71, "asymmetry": 0.05, "isotope": "2H", "quadrupole_coupling_size_MHz": 0.187, "highest_NQR_line_MHz": 0.143}, "H12": {"Vzz_1e21_V_per_m2": 2.84, "asymmetry": 0.1, "isotope": "2H", "quadrupole_coupling_size_MHz": 0.196, "highest_NQR_line_MHz": 0.152}, "H13": {"Vzz_1e21_V_per_m2": 2.77, "asymmetry": 0.02, "isotope": "2H", "quadrupole_coupling_size_MHz": 0.191, "highest_NQR_line_MHz": 0.144}, "H14": {"Vzz_1e21_V_per_m2": 2.81, "asymmetry": 0.02, "isotope": "2H", "quadrupole_coupling_size_MHz": 0.194, "highest_NQR_line_MHz": 0.147}, "H15": {"Vzz_1e21_V_per_m2": 2.61, "asymmetry": 0.09, "isotope": "2H", "quadrupole_coupling_size_MHz": 0.18, "highest_NQR_line_MHz": 0.139}, "H16": {"Vzz_1e21_V_per_m2": 2.79, "asymmetry": 0.02, "isotope": "2H", "quadrupole_coupling_size_MHz": 0.193, "highest_NQR_line_MHz": 0.146}, "H17": {"Vzz_1e21_V_per_m2": 3.14, "asymmetry": 0.12, "isotope": "2H", "quadrupole_coupling_size_MHz": 0.217, "highest_NQR_line_MHz": 0.169}, "O1": {"Vzz_1e21_V_per_m2": -13.9, "asymmetry": 0.68, "isotope": "17O", "quadrupole_coupling_size_MHz": 8.59, "highest_NQR_line_MHz": 2.4}, "O2": {"Vzz_1e21_V_per_m2": 14.7, "asymmetry": 0.68, "isotope": "17O", "quadrupole_coupling_size_MHz": 9.09, "highest_NQR_line_MHz": 2.54}, "N": {"Vzz_1e21_V_per_m2": -5.42, "asymmetry": 0.16, "Vzz_axis": "at 88° to its shortest bond (to C)", "isotope": "14N", "quadrupole_coupling_size_MHz": 2.68, "highest_NQR_line_MHz": 2.12}}}, "ground_state": {"method": "r²SCAN+rVV10", "program": "dft", "energy_above_hull_meV_per_atom": 147, "magnetic_order": "none"}, "notes_on_the_results": {"notes": ["By Löwdin's projections, N's p orbital along the axis of Vzz holds 1.47 electrons, and the two across it 1.19 each on average. These counts move charge from anions to cations, so they compare only between sites with like neighbours, and to about 0.03 electron. In our tests such counts followed large changes of a gradient, but not always those of about 10%.", "Where the asymmetry is near 1, Vzz's sign and axis say little.", "The remaining notes are on the crystal's structure and ground state.", "Its volume ends 6% smaller than in the measured structure from which it began. The calculation leaves out thermal and zero-point expansion."]}, "run_times": {"this_property": ["r²SCAN+rVV10 single point with electric field gradients (70 atoms, 80 k-points): 28 s on 16 vCPUs (Intel Xeon).", "r²SCAN+rVV10 single point (70 atoms, 80 k-points): 37 s on 16 vCPUs (AMD EPYC).", "Together these used 17 vCPU-minutes."]}}